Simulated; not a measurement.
{"material": "amorphous Hf₂Sc₂O₇ on GaN", "family": "amorphous insulators on GaN and silicon carbide", "design": {"channel": "GaN", "host": "Hf", "guest": "Sc", "share": 0.5, "nitrogen": 0}, "what": "one cell of amorphous Hf₂Sc₂O₇", "formula": "Hf18Sc18O63", "method": "Quenched from the melt with the learned potential PET-MAD, which also gave the vibrations, and relaxed with its cell in r²SCAN (our DFT code). The gap with vibrations is from one snapshot, so its difference from the gap at rest is noisy. A gap is at Γ. It passes over one filled level for every 20 anions, and up to as many empty ones that are spread over fewer than ten atoms. The optical permittivity is from r²SCAN in VASP.", "check_against_measurements": {"summary": "Barriers for holes were compared with 18 photoemission values from three groups, mostly of simple oxides on GaN. A change of insulator within one group's values was 0.63 eV off, against 1.03 eV for predicting no change, but among the metal oxides alone it was hardly better than predicting no change. Barriers for electrons failed the same check (1.6 eV off, no better than no change), and oxynitrides, the interface's own dipole and the other properties are unchecked.", "properties": {"barrier for holes": {"bar": "missed, with an error in a change of 0.63 eV, where 0.5 was allowed and predicting no change gives 1.03", "least_change_taken_as_resolved": "0.65 eV"}}, "failed": {"barrier for electrons": "an error in a change of 1.63 eV, against a bar of 0.50 and 1.60 for predicting no change"}}, "known_limit": "Against 12 measured cases on GaN and SiC, ten of this method's conduction edges were within about 0.8 eV, as often high as low. MgO's was about 3 eV too low, and that of an oxide of Al and Ti 1.5 eV too high. So a change in the barrier for electrons between insulators was no better than predicting none.", "caveats": ["By our own rule, a cell is partly crystallised if its cations' strongest Bragg peak is over half a perfect crystal's. Glassy ones have 0.15 to 0.4 of it, and some lie between.", "The hybrid's gaps of these glasses can miss those of real films by about 2 eV either way. Silica's is 9.9 eV against a measured 8.9 (Afanas'ev and Stesmans, 2000), and MgO's barriers on GaN are 2.3 eV for holes and 0.1 for electrons, against a measured 1.2 and 2.8 (Supardan and colleagues, 2019)."], "quench_ps": 14.1, "partly_crystallised": false, "density_g_cm3": 6.116, "optical_permittivity_zz": 3.925, "gap_ev": {"r2scan": 4.497, "hse06": 5.71, "dielectric_dependent_pbe0": 6.527, "dielectric_dependent_pbe0_with_vibrations": 6.123}, "cations": {"Hf": {"anions_around": 6.056, "median_bond_angstrom": 2.082}, "Sc": {"anions_around": 6.167, "median_bond_angstrom": 2.149}}, "largest_force_left_ev_angstrom": 0.049, "structure_from_learned_potential": {"lattice_angstrom": [[11.111, 0.0, 0.0], [0.0, 11.111, 0.0], [0.0, 0.0, 11.111]], "sites_fractional": [["Sc", 0.3336, 0.8682, 0.8442], ["Sc", 0.8028, 0.3549, 0.242], ["O", 0.5758, 0.1702, 0.9291], ["Hf", 0.2987, 0.6026, 0.3733], ["Hf", 0.6634, 0.6643, 0.1255], ["O", 0.7196, 0.2381, 0.6878], ["Sc", 0.8695, 0.095, 0.3515], ["Hf", 0.0094, 0.8688, 0.1138], ["O", 0.7024, 0.8356, 0.0879], ["O", 0.0466, 0.131, 0.3555], ["Sc", 0.3062, 0.6758, 0.0524], ["O", 0.1448, 0.9131, 0.2323], ["O", 0.5114, 0.9791, 0.1339], ["Hf", 0.6822, 0.0123, 0.1454], ["O", 0.4294, 0.9263, 0.3788], ["O", 0.0619, 0.0551, 0.0437], ["O", 0.255, 0.7572, 0.4541], ["Sc", 0.1424, 0.0932, 0.2048], ["O", 0.3135, 0.0784, 0.179], ["O", 0.2034, 0.5335, 0.5474], ["Hf", 0.3505, 0.8863, 0.5451], ["Sc", 0.8523, 0.9629, 0.6103], ["O", 0.9047, 0.5144, 0.8027], ["O", 0.7192, 0.9829, 0.7505], ["O", 0.1621, 0.2817, 0.4737], ["O", 0.3624, 0.6813, 0.8688], ["O", 0.3447, 0.7042, 0.2295], ["O", 0.5742, 0.8108, 0.8622], ["Hf", 0.6025, 0.3172, 0.0308], ["O", 0.0431, 0.7066, 0.607], ["Sc", 0.1424, 0.3648, 0.6265], ["O", 0.1644, 0.9473, 0.8384], ["Hf", 0.6005, 0.8525, 0.6889], ["O", 0.7875, 0.2949, 0.9563], ["Hf", 0.2646, 0.6083, 0.7119], ["Sc", 0.555, 0.5662, 0.5649], ["Sc", 0.0754, 0.3259, 0.322], ["Sc", 0.0896, 0.118, 0.5355], ["O", 0.1188, 0.7143, 0.0979], ["Hf", 0.086, 0.836, 0.4844], ["O", 0.1799, 0.279, 0.1884], ["O", 0.6873, 0.207, 0.1555], ["Sc", 0.8239, 0.6212, 0.668], ["Sc", 0.0178, 0.5627, 0.4774], ["Hf", 0.5935, 0.8597, 0.3941], ["Sc", 0.0796, 0.4976, 0.9007], ["O", 0.9232, 0.9082, 0.4293], ["O", 0.6644, 0.7201, 0.306], ["O", 0.8939, 0.7223, 0.183], ["O", 0.5053, 0.7696, 0.5406], ["O", 0.035, 0.7026, 0.3593], ["O", 0.7776, 0.2654, 0.3934], ["O", 0.0286, 0.9407, 0.637], ["O", 0.9331, 0.2473, 0.1979], ["O", 0.9543, 0.504, 0.0478], ["O", 0.5074, 0.6356, 0.0494], ["Sc", 0.3394, 0.9016, 0.2066], ["Hf", 0.0438, 0.8144, 0.7778], ["O", 0.7073, 0.4725, 0.1282], ["O", 0.2237, 0.5025, 0.0273], ["Sc", 0.7686, 0.8487, 0.9134], ["O", 0.0907, 0.3032, 0.9412], ["O", 0.8484, 0.6393, 0.4923], ["O", 0.6487, 0.6667, 0.7023], ["O", 0.9372, 0.4659, 0.3142], ["O", 0.2801, 0.163, 0.9368], ["O", 0.4422, 0.5536, 0.7044], ["O", 0.4296, 0.2965, 0.0744], ["O", 0.615, 0.4535, 0.9018], ["O", 0.7079, 0.4679, 0.5809], ["O", 0.9689, 0.4087, 0.5757], ["O", 0.1333, 0.1937, 0.6959], ["O", 0.7338, 0.6517, 0.9504], ["O", 0.9265, 0.1292, 0.8505], ["O", 0.4427, 0.9446, 0.6962], ["O", 0.1609, 0.5056, 0.3002], ["O", 0.2608, 0.7947, 0.6838], ["Hf", 0.0295, 0.5913, 0.1912], ["Hf", 0.8041, 0.4803, 0.944], ["O", 0.2064, 0.9827, 0.4986], ["O", 0.8855, 0.0009, 0.1845], ["O", 0.9543, 0.8434, 0.9425], ["O", 0.7065, 0.8778, 0.5351], ["Hf", 0.1114, 0.1263, 0.8617], ["O", 0.3259, 0.8604, 0.0249], ["Hf", 0.7392, 0.1482, 0.835], ["Hf", 0.8068, 0.3203, 0.5609], ["Sc", 0.9048, 0.1483, 0.0475], ["Hf", 0.5412, 0.6229, 0.8609], ["O", 0.4496, 0.5373, 0.4264], ["O", 0.8959, 0.1277, 0.5431], ["O", 0.857, 0.7931, 0.7396], ["O", 0.768, 0.0295, 0.9832], ["Hf", 0.2471, 0.3246, 0.0355], ["O", 0.1255, 0.6629, 0.8343], ["O", 0.2033, 0.4496, 0.7749], ["Sc", 0.4189, 0.1077, 0.0391], ["Sc", 0.8497, 0.755, 0.3604], ["O", 0.6969, 0.9914, 0.3267]]}, "structure_after_r2scan": {"lattice_angstrom": [[11.134, -0.085, -0.102], [-0.085, 10.841, 0.128], [-0.102, 0.128, 11.316]], "sites_fractional": [["Sc", 0.332, 0.8704, 0.8365], ["Sc", 0.8002, 0.3527, 0.2424], ["O", 0.5782, 0.158, 0.9347], ["Hf", 0.2956, 0.6025, 0.375], ["Hf", 0.6568, 0.6629, 0.1264], ["O", 0.718, 0.2305, 0.6846], ["Sc", 0.8748, 0.0917, 0.3506], ["Hf", 0.0135, 0.8722, 0.1068], ["O", 0.7019, 0.8351, 0.0823], ["O", 0.0522, 0.1283, 0.3556], ["Sc", 0.3095, 0.6772, 0.05], ["O", 0.1503, 0.9086, 0.2258], ["O", 0.5167, 0.9761, 0.1488], ["Hf", 0.6887, 0.0104, 0.1434], ["O", 0.4325, 0.9325, 0.3796], ["O", 0.0659, 0.0558, 0.0429], ["O", 0.255, 0.7611, 0.449], ["Sc", 0.145, 0.0916, 0.2079], ["O", 0.3145, 0.0796, 0.1717], ["O", 0.1996, 0.5372, 0.5497], ["Hf", 0.3527, 0.8894, 0.5404], ["Sc", 0.8524, 0.9657, 0.6145], ["O", 0.9038, 0.5209, 0.8104], ["O", 0.7222, 0.9803, 0.7562], ["O", 0.1436, 0.2946, 0.4773], ["O", 0.3606, 0.6846, 0.867], ["O", 0.3464, 0.7035, 0.2279], ["O", 0.5745, 0.8101, 0.8584], ["Hf", 0.6024, 0.311, 0.0298], ["O", 0.0329, 0.6996, 0.6118], ["Sc", 0.1294, 0.3691, 0.6311], ["O", 0.1629, 0.9445, 0.8385], ["Hf", 0.6013, 0.8518, 0.6871], ["O", 0.7891, 0.295, 0.9556], ["Hf", 0.2622, 0.6075, 0.7143], ["Sc", 0.5491, 0.5632, 0.57], ["Sc", 0.0756, 0.3271, 0.3165], ["Sc", 0.0891, 0.1195, 0.5367], ["O", 0.1214, 0.7121, 0.0949], ["Hf", 0.0869, 0.8325, 0.4948], ["O", 0.1849, 0.2802, 0.1905], ["O", 0.694, 0.2068, 0.1564], ["Sc", 0.8253, 0.6162, 0.6621], ["Sc", 0.0064, 0.5607, 0.4754], ["Hf", 0.5938, 0.8604, 0.3938], ["Sc", 0.0805, 0.4961, 0.9073], ["O", 0.9271, 0.9123, 0.4367], ["O", 0.6606, 0.7219, 0.3017], ["O", 0.8968, 0.7271, 0.1826], ["O", 0.5062, 0.767, 0.5392], ["O", 0.0332, 0.7066, 0.3635], ["O", 0.7747, 0.2606, 0.3915], ["O", 0.03, 0.942, 0.6394], ["O", 0.9349, 0.2495, 0.1995], ["O", 0.9563, 0.5029, 0.0522], ["O", 0.5027, 0.6318, 0.0466], ["Sc", 0.3428, 0.9003, 0.2104], ["Hf", 0.0386, 0.8113, 0.7795], ["O", 0.7073, 0.4728, 0.1275], ["O", 0.2346, 0.4995, 0.0211], ["Sc", 0.7686, 0.8488, 0.9116], ["O", 0.0883, 0.2981, 0.9504], ["O", 0.842, 0.6463, 0.4861], ["O", 0.6492, 0.6627, 0.7036], ["O", 0.9361, 0.466, 0.3178], ["O", 0.2822, 0.1632, 0.9311], ["O", 0.4382, 0.5524, 0.7093], ["O", 0.4335, 0.2895, 0.0725], ["O", 0.6145, 0.45, 0.9026], ["O", 0.7026, 0.4659, 0.5776], ["O", 0.9535, 0.4182, 0.5891], ["O", 0.1329, 0.1943, 0.6964], ["O", 0.7289, 0.6533, 0.9537], ["O", 0.9277, 0.1324, 0.8463], ["O", 0.4438, 0.9438, 0.6918], ["O", 0.1609, 0.5076, 0.2956], ["O", 0.2556, 0.7957, 0.6747], ["Hf", 0.0265, 0.5952, 0.1934], ["Hf", 0.8053, 0.4851, 0.9481], ["O", 0.2078, 0.9866, 0.5002], ["O", 0.8938, 0.9987, 0.1848], ["O", 0.9534, 0.8401, 0.9394], ["O", 0.7003, 0.8943, 0.5364], ["Hf", 0.1128, 0.1265, 0.861], ["O", 0.339, 0.8748, 0.0181], ["Hf", 0.7419, 0.1486, 0.8374], ["Hf", 0.801, 0.3154, 0.5576], ["Sc", 0.9132, 0.1585, 0.0443], ["Hf", 0.5393, 0.6212, 0.8611], ["O", 0.4433, 0.533, 0.4323], ["O", 0.8995, 0.1331, 0.5423], ["O", 0.8541, 0.7925, 0.736], ["O", 0.7784, 0.0317, 0.9858], ["Hf", 0.2534, 0.3181, 0.0385], ["O", 0.1289, 0.6644, 0.8368], ["O", 0.1939, 0.4478, 0.7773], ["Sc", 0.4175, 0.0879, 0.0326], ["Sc", 0.8502, 0.7665, 0.3534], ["O", 0.7113, 0.9807, 0.3212]]}, "run_times": ["r²SCAN and HSE06 on the channel's crystal in our DFT code (4 atoms): 11 s on 16 vCPUs (Intel Xeon).", "melt, quench and vibrations of the glass with PET-MAD, 6 runs (99 atoms): 1,914 to 2,050 s each on 4 vCPUs (AMD EPYC).", "r²SCAN relaxation of the glass in our DFT code, 6 runs (99 atoms): 105 to 473 s each on 16 vCPUs (AMD EPYC, Intel Xeon).", "levels of the glass in our DFT code, once with HSE06 and twice with dielectric-dependent PBE0, 6 runs (99 atoms): 345 to 867 s each on 16 vCPUs (AMD EPYC, Intel Xeon).", "melt and quench of the insulator on the channel with PET-MAD, 10 runs (287 atoms): 755 to 1,766 s each on 16 vCPUs (AMD EPYC, Intel Xeon).", "r²SCAN relaxation of the stack in our DFT code, 10 runs (377 atoms): 460 to 949 s each on 16 vCPUs (AMD EPYC, Intel Xeon)."]}